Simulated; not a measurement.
{"series": "XPS lines: Interstitial O inside the electrode, for amorphous Al₂O₃ between electrodes, by the electrode", "what_changes": "the electrode. The atom with the hole differs too, as each member says", "about": "These values are gathered from the members' own records, and the series may have further members that aren't given here. A pair of members is compared in the methods that have both. The methods disagree on it if two put it in opposite orders, each by more than any stated margin, and it's otherwise too close to tell if one is within that margin. Signs are counted likewise. A percentage is null where the mean size is within the margin. Agreement between methods doesn't show that they're right.", "quantities": [{"quantity": "the change that the defect makes in an atom's N 1s binding energy, in eV", "methods_and_checks": ["XPS binding energies by ΔSCF in VASP 6.6.1, with plane waves to 420 eV and PAW potentials, in the meta-GGA r²SCAN, the meta-GGA LAK and the GGA PBEsol, each self-consistent. A binding energy is the total energy with one core electron taken from one atom, less the ground state's, with the atoms held. The valence electrons relax about the hole. The hole is spherical and has no spin, and the other core electrons are frozen, so there are no multiplets, spin–orbit splittings, satellites or widths. The structures were relaxed beforehand in our DFT code's r²SCAN. The runs have the one k-point (¼, ¼, 0), 0.2 eV of Gaussian smearing and no spin. The electron goes to the Fermi level, so the cell stays neutral. The hole's periodic images are removed by this study's own model of a Gaussian charge between grounded plates, with the oxide's calculated optical permittivity. The metal's electrons screen the hole, partly on its own atom, whose gain is counted in the bands within about 1 eV of the Fermi level. Holes are made only in the metal and within about 5.5 Å of it, since in so small a cell a further one and its images can pull the oxide's conduction band down to the Fermi level. The defect has the lowest form that a search found near its site, from starts that were built by rule or proposed by learned potentials. It's named as it was built, and its bonds show what it became. Only a few of the added and near atoms have a hole. Most near ones were picked for a bond to an added atom or for the largest change of their potential in our DFT code, so they aren't typical. The Fermi level sets its charge. Its own images are removed by that model too, with the static permittivity and a charge that is fitted to the far atoms' levels. Each binding energy is calculated as a difference from the same line in a gas, and put on an absolute scale by the measured N 1s at 405.56 eV in NH₃ (as given in Huang, J. Chem. Theory Comput., 20, 7990, 2024). A shift uses no measured value. Against measurements, this study's HSE06 values (r²SCAN's at metals) were off on average by 0.32 eV (28.4%) in 55 shifts of atoms at interfaces or defects (with the right sign in 50 of the 51 of 0.3 eV or more), 0.33 eV (12.1%) in 16 shifts between layers (with the right sign in 16 of the 16 of 0.3 eV or more) and 0.42 eV (42% of a typical shift of 1 eV) in 38 lines counted from another element's or from a metal's Fermi level. Our marks are 25% with nine right signs in ten for each of the first two groups, and 0.5 eV for the third. By those, the first misses. Without GeO₂'s values, whose miss led us to change Ge's PAW file, the first group was 0.29 eV (26.6%) off, and the first misses. 49 more measured values have no calculated one. A measured peak's assignment to a bonding is itself often inferred, and some were measured on another shell, as Ga's and Ge's 3d. As a test of the frozen core, HSE06's shifts between gas molecules were set against all-electron ΔSCF in PySCF: N 1s was, on average over 5 shifts, 0.07 eV (2%) off. Each value is one atom's, in one small model, and atoms of one bonding differ by a few tenths of an eV in a glass. The core is frozen but for the hole."], "members": [{"member": "TaN(001) with 4.8 more O per nm²: interstitial O, 3.3 Å into the electrode from the electrode's outer plane at interface 1: N68, 2.3 Å from the defect's centre, with bonds to five Ta", "note": "With the defect, 4 bonds beyond the defect's own atoms have formed or broken, so the changes include a rearrangement of the stack.", "r²SCAN": -1.09, "LAK": -1.12, "PBEsol": -1.02}, {"member": "TiN(001) with 5.2 more O per nm²: interstitial O, 3.2 Å into the electrode from the electrode's outer plane at interface 1: N83, 2.2 Å from the defect's centre, with bonds to six Ti", "r²SCAN": -0.71, "LAK": -0.77, "PBEsol": -0.64}], "agreement": {"margin": 0.1, "all methods": {"on_each_member's_sign": {"agree": 2, "disagree": 0}, "on_each_pair's_order": {"agree": 1, "disagree": 0}}, "LAK against r²SCAN": {"on_each_member's_sign": {"agree": 2, "disagree": 0}, "on_each_pair's_order": {"agree": 1, "disagree": 0}, "mean_difference": -0.045, "mean_absolute_difference_as_percent_of_the_mean_size": 5.0, "mean_absolute_difference_in_changes_between_members_as_percent_of_their_mean_size": 7.9}, "PBEsol against r²SCAN": {"on_each_member's_sign": {"agree": 2, "disagree": 0}, "on_each_pair's_order": {"agree": 1, "disagree": 0}, "mean_difference": 0.07, "mean_absolute_difference_as_percent_of_the_mean_size": 7.8, "mean_absolute_difference_in_changes_between_members_as_percent_of_their_mean_size": 0.0}}}, {"quantity": "the added atom's O 1s binding energy from the Fermi level, in eV", "methods_and_checks": ["XPS binding energies by ΔSCF in VASP 6.6.1, with plane waves to 420 eV and PAW potentials, in the meta-GGA r²SCAN, the meta-GGA LAK and the GGA PBEsol, each self-consistent. A binding energy is the total energy with one core electron taken from one atom, less the ground state's, with the atoms held. The valence electrons relax about the hole. The hole is spherical and has no spin, and the other core electrons are frozen, so there are no multiplets, spin–orbit splittings, satellites or widths. The structures were relaxed beforehand in our DFT code's r²SCAN. The runs have the one k-point (¼, ¼, 0), 0.2 eV of Gaussian smearing and no spin. The electron goes to the Fermi level, so the cell stays neutral. The hole's periodic images are removed by this study's own model of a Gaussian charge between grounded plates, with the oxide's calculated optical permittivity. The metal's electrons screen the hole, partly on its own atom, whose gain is counted in the bands within about 1 eV of the Fermi level. Holes are made only in the metal and within about 5.5 Å of it, since in so small a cell a further one and its images can pull the oxide's conduction band down to the Fermi level. The defect has the lowest form that a search found near its site, from starts that were built by rule or proposed by learned potentials. It's named as it was built, and its bonds show what it became. Only a few of the added and near atoms have a hole. Most near ones were picked for a bond to an added atom or for the largest change of their potential in our DFT code, so they aren't typical. The Fermi level sets its charge. Its own images are removed by that model too, with the static permittivity and a charge that is fitted to the far atoms' levels. Each binding energy is calculated as a difference from the same line in a gas, and put on an absolute scale by the measured O 1s at 539.9 eV in H₂O (as given in Huang, J. Chem. Theory Comput., 20, 7990, 2024). A shift uses no measured value. Against measurements, this study's HSE06 values (r²SCAN's at metals) were off on average by 0.32 eV (28.4%) in 55 shifts of atoms at interfaces or defects (with the right sign in 50 of the 51 of 0.3 eV or more), 0.33 eV (12.1%) in 16 shifts between layers (with the right sign in 16 of the 16 of 0.3 eV or more) and 0.42 eV (42% of a typical shift of 1 eV) in 38 lines counted from another element's or from a metal's Fermi level. Our marks are 25% with nine right signs in ten for each of the first two groups, and 0.5 eV for the third. By those, the first misses. Without GeO₂'s values, whose miss led us to change Ge's PAW file, the first group was 0.29 eV (26.6%) off, and the first misses. 49 more measured values have no calculated one. A measured peak's assignment to a bonding is itself often inferred, and some were measured on another shell, as Ga's and Ge's 3d. Of the shifts in the first two groups, O's 12 were 0.50 eV (32.1%) off. As a test of the frozen core, HSE06's shifts between gas molecules were set against all-electron ΔSCF in PySCF: O 1s was, on average over 15 shifts, 0.02 eV (1%) off. Each value is one atom's, in one small model, and atoms of one bonding differ by a few tenths of an eV in a glass. The core is frozen but for the hole."], "members": [{"member": "TaN(001) with 4.8 more O per nm²: interstitial O, 3.3 Å into the electrode from the electrode's outer plane at interface 1: O328, added, with bonds to four Ta", "note": "With the defect, 4 bonds beyond the defect's own atoms have formed or broken, so the changes include a rearrangement of the stack.", "r²SCAN": 531.26, "LAK": 531.15, "PBEsol": 531.53}, {"member": "TiN(001) with 5.2 more O per nm²: interstitial O, 3.2 Å into the electrode from the electrode's outer plane at interface 1: O313, added, with bonds to four Ti", "r²SCAN": 530.44, "LAK": 530.27, "PBEsol": 530.68}, {"member": "W(110) with 6.2 more O per nm²: interstitial O, 3.3 Å into the electrode from the electrode's outer plane at interface 1: O260, added, with bonds to six W", "r²SCAN": 532.11, "LAK": 531.91, "PBEsol": 532.4}], "agreement": {"margin": 0.1, "all methods": {"on_each_member's_sign": {"agree": 3, "disagree": 0}, "on_each_pair's_order": {"agree": 3, "disagree": 0}}, "LAK against r²SCAN": {"on_each_member's_sign": {"agree": 3, "disagree": 0}, "on_each_pair's_order": {"agree": 3, "disagree": 0}, "mean_difference": -0.16, "mean_absolute_difference_as_percent_of_the_mean_size": 0.0, "mean_absolute_difference_in_changes_between_members_as_percent_of_their_mean_size": 5.4}, "PBEsol against r²SCAN": {"on_each_member's_sign": {"agree": 3, "disagree": 0}, "on_each_pair's_order": {"agree": 3, "disagree": 0}, "mean_difference": 0.267, "mean_absolute_difference_as_percent_of_the_mean_size": 0.1, "mean_absolute_difference_in_changes_between_members_as_percent_of_their_mean_size": 3.0}}}]}